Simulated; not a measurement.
{"material": "Rb3Au7", "space_group": "Cmmm (65)", "method": "Plane-wave PAW DFT in our DFT code, on a perfect, fully ordered crystal, which may really be disordered, or stable only at another pressure or temperature. The main method, r²SCAN, relaxed it at 0 K within its space group, and searched its primitive cell for a lower electronic or magnetic state. Its Fermi surface is in r²SCAN, PBEsol, LAK (the meta-GGA of Lebeda, Aschebrock and Kümmel), HSE06 and r²SCAN with spin–orbit coupling, all from that structure and any moments, with no further search. Spin–orbit coupling is left out unless it's named. The interpolated bands were cut into sheets at a row of energies, for a thermal mean at 295 K, and Chambers's formula was summed over the electrons' semiclassical orbits on them, without magnetic breakdown. Except in any section on phonons, the scattering isn't calculated. Every state is assumed to have either the same mean free path λ or the same relaxation time, whose size then cancels from the weak-field Hall coefficient. In PBEsol the sheets are the program's coarser ones, since the run with the usual ones failed. The Hall tensors for assumed scattering in PBEsol, at 295 K, and any bands' parts of them, come instead from further runs, in which our own code summed the weak-field limit of Chambers's formula over the sheets' triangles, with no orbits. Those sheets were cut at the usual accuracy.", "definitions": "The Hall tensor R is that of E = (R B) × J, and is negative for electrons. Its mean is a third of its trace. The Hall density is 1/|eR|, from that mean, and counts the carriers only for a single round pocket. ρλ is the resistivity times an equal path, and its mean is that of the mean conductivity. The Hall mobility is the size of the mean R over the mean resistivity, so in an anisotropic metal it mixes directions. It's left out where the anisotropy is extreme, or puts it above the mobility for every choice of axes. The ballistic conductance is per area of the named plane. x lies along a, y in the plane of a and b, and z at right angles to both.", "tests": "Our tests, as shares of a Hall tensor's largest component (or of 0.5e-10 m³/C, if that is more), for assumed scattering: in the main method, finer meshes and sheets moved about 4,000 metals' tensors at 0 K by a median 0.3%, about one in 100 by over 10%, and the worst by 56%. Our own sum over the triangles stands in for the orbits where the usual sheets failed, where ρλ differs over tenfold between directions, or where the tensors at 0 and 295 K lie very far apart. In PBEsol, VASP with BoltzTraP2 repeated 131 cells of up to 8 atoms within a median 2.5% for equal paths and 5% for equal times, though a tenth were over about 20% off, and the worst 73%. The finer settings moved the mean transverse magnetoresistance at 100 T nm by a median 0.3% of itself and up to 20%, where it's over 0.001%. HSE06's k-mesh is twice as coarse as the others', and neither it nor the phonons' meshes were tested.", "lab_check": "Our Hall coefficients missed their lab check, which was fixed beforehand for equal paths. In 15 nonmagnetic compounds at room temperature, two of them silicides and none an aluminide, the main method's differed from the measured ones by a median 59%, with one sign wrong, and 5 of 14 elements' signs were wrong too. For equal times the compounds' differed by 57%, with no sign wrong. With the phonons' own scattering they differed by 39%, with no sign wrong, in the 14 that gave a value. Most of the measurements are of films or were read off figures, and three doubtful ones were left out. Other studies of three of our worst misses, which we looked for only afterwards, differ from those used by up to tenfold and lie nearer to ours, so these figures may overstate our errors up to twofold.", "series": ["The Au–Rb system: Hall coefficients"], "doubts": ["Some of these results are doubtful; see the notes after them."], "with_the_phonons'_scattering": "Its phonons weren't calculated, so its stability is unchecked too.", "Hall_coefficient_at_295_K_for_assumed_scattering_1e-10_m3_C": {"r²SCAN": {"equal_mean_free_paths": {"field along a": 3.11, "field along b": -3.03, "field along c": 3.1, "mean": 1.06}, "equal_relaxation_times": {"field along a": -1.3, "field along b": 0.659, "field along c": 8.29, "mean": 2.55}}, "PBEsol": {"equal_mean_free_paths": {"field along a": 2.51, "field along b": -3.16, "field along c": 4.29, "mean": 1.21}, "equal_relaxation_times": {"field along a": -2.24, "field along b": -0.663, "field along c": 6.93, "mean": 1.34}}, "LAK": {"equal_mean_free_paths": {"field along a": 3.73, "field along b": -2.8, "field along c": 2.36, "mean": 1.1}, "equal_relaxation_times": {"field along a": 0.841, "field along b": 2.34, "field along c": 10.8, "mean": 4.64}}, "HSE06": {"equal_mean_free_paths": {"field along a": 4.15, "field along b": -3.0, "field along c": 2.57, "mean": 1.24}, "equal_relaxation_times": {"field along a": -0.441, "field along b": -0.302, "field along c": 5.71, "mean": 1.66}}, "r²SCAN with spin–orbit coupling": {"equal_mean_free_paths": {"field along a": -1.54, "field along b": -5.65, "field along c": 5.89, "mean": -0.434}, "equal_relaxation_times": {"field along a": -4.91, "field along b": -0.816, "field along c": 10.3, "mean": 1.53}}}, "its_mean_for_equal_paths": {"sign": "The methods disagree on its sign.", "range_across_methods_1e-10_m3_C": 1.67, "as_percent_of_their_mean_size": 170.0, "equal_times_give_the_opposite_sign_in": ["r²SCAN with spin–orbit coupling"]}, "from_that_mean": {"r²SCAN": {"sign": "as of holes", "Hall_density_1e22_per_cm3": 5.88, "Hall_density_per_atom": 1.62, "Hall_mobility_for_each_nm_of_path_cm2_V_s": 0.304}, "PBEsol": {"sign": "as of holes", "Hall_density_1e22_per_cm3": 5.16, "Hall_density_per_atom": 1.42, "Hall_mobility_for_each_nm_of_path_cm2_V_s": 0.364}, "LAK": {"sign": "as of holes", "Hall_density_1e22_per_cm3": 5.69, "Hall_density_per_atom": 1.57, "Hall_mobility_for_each_nm_of_path_cm2_V_s": 0.31}, "HSE06": {"sign": "as of holes", "Hall_density_1e22_per_cm3": 5.04, "Hall_density_per_atom": 1.39, "Hall_mobility_for_each_nm_of_path_cm2_V_s": 0.35}}, "by_band_in_r²SCAN_for_equal_paths": {"about": "The bands near the Fermi level, upwards in energy, but for those with next to no part. Two that a screw axis sticks together on a face of the zone count as one.", "bands": [{"percent_of_the_conductivity": 40.8, "part_of_the_mean_Hall_coefficient_1e-10_m3_C": 12.1}, {"percent_of_the_conductivity": 59.2, "part_of_the_mean_Hall_coefficient_1e-10_m3_C": -11.1}]}, "magnetoresistance": {"about": "The rise of the resistivity in a field, in % and to no finer than 0.001, for equal paths. It depends only on the field times the path. A mean is over fields and currents along x, y and z. These values have no lab check.", "transverse_mean": {"r²SCAN": {"100 T nm": 2.3, "1000 T nm": 61.0}, "PBEsol": {"100 T nm": 2.5, "1000 T nm": 63.0}, "LAK": {"100 T nm": 2.0, "1000 T nm": 59.0}, "HSE06": {"100 T nm": 2.2, "1000 T nm": 60.0}, "r²SCAN with spin–orbit coupling": {"100 T nm": 2.1, "1000 T nm": 66.0}}, "longitudinal_mean": {"r²SCAN": {"100 T nm": 0.86, "1000 T nm": 17.0}, "PBEsol": {"100 T nm": 0.94, "1000 T nm": 18.0}, "LAK": {"100 T nm": 0.78, "1000 T nm": 16.0}, "HSE06": {"100 T nm": 0.87, "1000 T nm": 18.0}, "r²SCAN with spin–orbit coupling": {"100 T nm": 0.71, "1000 T nm": 17.0}}, "in_r²SCAN_at_100_T_nm": {"field along x": {"current along x": 1.6, "current along y": 3.0, "current along z": 2.7}, "field along y": {"current along x": 3.3, "current along y": 0.44, "current along z": 2.3}, "field along z": {"current along x": 1.7, "current along y": 0.63, "current along z": 0.5}}}, "Fermi_surface": {"r²SCAN": {"rho_lambda_1e-16_ohm_m2": {"along a": 63.8, "along b": 51.9, "along c": 19.6, "mean": 34.9}, "mean_speed_1e5_m_s": 8.17, "ballistic_conductance_1e15_S_m2": {"(001)": 0.307, "(100)": 0.133, "(010)": 0.168, "(110)": 0.149, "(101)": 0.231, "(011)": 0.278, "(111)": 0.221}}, "PBEsol": {"rho_lambda_1e-16_ohm_m2": {"along a": 61.8, "along b": 49.6, "along c": 18.6, "mean": 33.3}, "mean_speed_1e5_m_s": 7.89, "ballistic_conductance_1e15_S_m2": {"(001)": 0.323, "(100)": 0.137, "(010)": 0.174, "(110)": 0.155, "(101)": 0.241, "(011)": 0.292, "(111)": 0.231}}, "LAK": {"rho_lambda_1e-16_ohm_m2": {"along a": 62.4, "along b": 53.5, "along c": 19.9, "mean": 35.3}, "mean_speed_1e5_m_s": 8.25, "ballistic_conductance_1e15_S_m2": {"(001)": 0.302, "(100)": 0.135, "(010)": 0.165, "(110)": 0.148, "(101)": 0.229, "(011)": 0.274, "(111)": 0.22}}, "HSE06": {"rho_lambda_1e-16_ohm_m2": {"along a": 64.2, "along b": 53.3, "along c": 19.8, "mean": 35.4}, "mean_speed_1e5_m_s": 8.82, "ballistic_conductance_1e15_S_m2": {"(001)": 0.305, "(100)": 0.133, "(010)": 0.165, "(110)": 0.148, "(101)": 0.228, "(011)": 0.275, "(111)": 0.218}}, "r²SCAN with spin–orbit coupling": {"rho_lambda_1e-16_ohm_m2": {"along a": 70.8, "along b": 55.0, "along c": 21.3, "mean": 37.9}, "mean_speed_1e5_m_s": 7.51, "ballistic_conductance_1e15_S_m2": {"(001)": 0.283, "(100)": 0.121, "(010)": 0.156, "(110)": 0.136, "(101)": 0.211, "(011)": 0.256, "(111)": 0.203}}}, "at_0_K": {"Hall_coefficient_1e-10_m3_C": {"r²SCAN": {"equal_mean_free_paths": {"field along a": 3.25, "field along b": -3.0, "field along c": 3.0, "mean": 1.08}, "equal_relaxation_times": {"field along a": -1.29, "field along b": 0.658, "field along c": 8.37, "mean": 2.58}}}, "largest_change_of_a_component_with_finer_meshes_and_sheets_in_r²SCAN": {"equal_mean_free_paths": {"1e-10_m3_C": 0.012, "percent_of_the_largest_component": 0.4}, "equal_relaxation_times": {"1e-10_m3_C": 0.043, "percent_of_the_largest_component": 0.5}}}, "copper_calculated_likewise": {"Hall_coefficient_at_295_K_1e-10_m3_C": {"with_the_phonons'_scattering": {"r²SCAN": -0.399, "PBEsol": -0.389, "RPBE": -0.477}, "equal_mean_free_paths": {"r²SCAN": -0.357, "PBEsol": -0.358, "LAK": -0.35, "HSE06": -0.375}, "equal_relaxation_times": {"r²SCAN": -0.452, "PBEsol": -0.453, "LAK": -0.444, "HSE06": -0.472}}, "transverse_magnetoresistance_at_100_T_nm_percent": {"r²SCAN": 0.027, "PBEsol": 0.027, "LAK": 0.027, "HSE06": 0.028}}, "structure_in_r²SCAN": {"conventional_cell": {"lengths_A": [5.6126, 13.4275, 7.3068], "angles_deg": [90.0, 90.0, 90.0]}, "primitive_vectors_A": [[2.8063, -6.7138, 0.0], [2.8063, 6.7138, 0.0], [0.0, 0.0, 7.3068]], "fractional_sites": [["Rb", 0.0, 0.0, 0.0], ["Rb", 0.837, 0.163, 0.5], ["Rb", 0.163, 0.837, 0.5], ["Au", 0.5, 0.5, 0.5], ["Au", 0.0, 0.5, 0.0], ["Au", 0.5, 0.0, 0.0], ["Au", 0.608, 0.392, 0.1965], ["Au", 0.392, 0.608, 0.1965], ["Au", 0.608, 0.392, 0.8035], ["Au", 0.392, 0.608, 0.8035]]}, "notes_on_the_results": {"doubts": ["For a field along at least one axis, the Hall coefficient's sign depends on the scattering.", "In r²SCAN its bands' parts of the mean Hall coefficient for equal paths nearly cancel, so unequal scattering could change even its sign.", "In r²SCAN its ρλ differs 3.3-fold between directions, so a polycrystal's Hall coefficient can lie far from this mean."]}, "run_times": ["r²SCAN relaxation of the crystal, with a search for lower electronic states, in our DFT code (10 atoms): 498 s on 32 vCPUs (Intel Xeon).", "r²SCAN Fermi sheets at 295 K, with their orbits in a magnetic field, in our DFT code (10 atoms): 156 s on 16 vCPUs (AMD EPYC).", "r²SCAN Fermi sheets at 0 K, with their orbits in a magnetic field, in our DFT code, 2 runs (10 atoms): 33 to 75 s each on 16 vCPUs (AMD EPYC).", "PBEsol Fermi sheets at 295 K, with their orbits in a magnetic field, in our DFT code, in which at least one calculation stopped for want of memory: 126 s on 16 vCPUs (Intel Xeon).", "PBEsol Fermi sheets at 295 K, with their orbits in a magnetic field, in our DFT code (10 atoms): 55 s on 16 vCPUs (AMD EPYC).", "LAK Fermi sheets at 295 K, with their orbits in a magnetic field, in our DFT code (10 atoms): 231 s on 16 vCPUs (Intel Xeon).", "HSE06 Fermi sheets at 295 K, with their orbits in a magnetic field, in our DFT code (10 atoms): 266 s on 16 vCPUs (Intel Xeon).", "r²SCAN with spin–orbit coupling Fermi sheets at 295 K, with their orbits in a magnetic field, in our DFT code (10 atoms): 189 s on 16 vCPUs (AMD EPYC).", "PBEsol Fermi sheets at 295 K, for the sum over their triangles, in our DFT code, 2 runs (10 atoms): 79 to 188 s each on 16 vCPUs (Intel Xeon)."]}